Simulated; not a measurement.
{"material": "amorphous Al₀.₉Y₀.₁O₀.₉₁N₀.₃₉ on GaN", "family": "amorphous insulators on GaN and silicon carbide", "design": {"channel": "GaN", "host": "Al", "guest": "Y", "share": 0.1, "nitrogen": 0.3}, "what": "one cell of amorphous Al₀.₉Y₀.₁O₀.₉₁N₀.₃₉", "formula": "Al50Y6N22O51", "method": "Quenched from the melt with the learned potential PET-MAD, which also gave the vibrations, and relaxed with its cell in r²SCAN (our DFT code). The gap with vibrations is from one snapshot, so its difference from the gap at rest is noisy. A gap is at Γ. It passes over one filled level for every 20 anions, and up to as many empty ones that are spread over fewer than ten atoms. Our DFT code is version 0.2.0, and VASP is version 6.6.1, in our patched build r10. PET-MAD gives forces in two ways, as the gradient of its energy and by a quicker direct prediction, which needn't agree with it. This cell was quenched with the gradient, and the glasses in the method's own check against measurements with the direct forces. The optical permittivity is from r²SCAN in VASP.", "check_against_measurements": {"summary": "Barriers for holes were compared with 18 photoemission values from three groups, mostly of simple oxides on GaN. A change of insulator within one group's values was 0.63 eV off, against 1.03 eV for predicting no change, but among the metal oxides alone it was hardly better than predicting no change. Barriers for electrons failed the same check (1.6 eV off, no better than no change), and oxynitrides, the interface's own dipole and the other properties are unchecked.", "properties": {"barrier for holes": {"bar": "missed, with an error in a change of 0.63 eV, where 0.5 was allowed and predicting no change gives 1.03", "least_change_taken_as_resolved": "0.65 eV"}}, "failed": {"barrier for electrons": "an error in a change of 1.63 eV, against a bar of 0.50 and 1.60 for predicting no change"}}, "known_limit": "Against 12 measured cases on GaN and SiC, ten of this method's conduction edges were within about 0.8 eV, as often high as low. MgO's was about 3 eV too low, and that of an oxide of Al and Ti 1.5 eV too high. So a change in the barrier for electrons between insulators was no better than predicting none.", "caveats": ["By our own rule, a cell is partly crystallised if its cations' strongest Bragg peak is over half a perfect crystal's. Glassy ones have 0.15 to 0.4 of it, and some lie between.", "The hybrid's gaps of these glasses can miss those of real films by about 2 eV either way. Silica's is 9.9 eV against a measured 8.9 (Afanas'ev and Stesmans, 2000), and MgO's barriers on GaN are 2.3 eV for holes and 0.1 for electrons, against a measured 1.2 and 2.8 (Supardan and colleagues, 2019)."], "quench_ps": 13.8, "partly_crystallised": false, "density_g_cm3": 3.308, "optical_permittivity_zz": 3.387, "gap_ev": {"r2scan": 3.467, "hse06": 4.325, "dielectric_dependent_pbe0": 5.443, "dielectric_dependent_pbe0_with_vibrations": 5.069}, "cations": {"Al": {"anions_around": 4.26, "median_bond_angstrom": 1.84}, "Y": {"anions_around": 6.167, "median_bond_angstrom": 2.358}}, "largest_force_left_ev_angstrom": 0.05, "structure_from_learned_potential": {"lattice_angstrom": [[11.493, 0.0, 0.0], [0.0, 11.493, 0.0], [0.0, 0.0, 11.493]], "sites_fractional": [["O", 0.8379, 0.6243, 0.1401], ["O", 0.1362, 0.5049, 0.3896], ["O", 0.2993, 0.1705, 0.0384], ["O", 0.586, 0.5421, 0.3817], ["Al", 0.4376, 0.4642, 0.6813], ["O", 0.3355, 0.1245, 0.4973], ["O", 0.9459, 0.406, 0.2244], ["Y", 0.9701, 0.9354, 0.3661], ["O", 0.4316, 0.34, 0.5928], ["Al", 0.3125, 0.8872, 0.7457], ["Y", 0.0329, 0.835, 0.6628], ["Al", 0.3376, 0.5897, 0.8662], ["Al", 0.13, 0.7144, 0.1743], ["Al", 0.238, 0.9983, 0.5169], ["Al", 0.1047, 0.4546, 0.9825], ["Al", 0.653, 0.6085, 0.8548], ["N", 0.6874, 0.48, 0.9643], ["O", 0.1661, 0.1584, 0.2538], ["Al", 0.7398, 0.0736, 0.5067], ["Al", 0.6995, 0.9953, 0.2458], ["O", 0.1538, 0.3686, 0.1181], ["O", 0.7591, 0.7276, 0.309], ["O", 0.7837, 0.2829, 0.0651], ["N", 0.0354, 0.2951, 0.4181], ["Al", 0.5779, 0.1964, 0.2851], ["Al", 0.2851, 0.1122, 0.1825], ["O", 0.2925, 0.3639, 0.3999], ["Y", 0.7513, 0.869, 0.8886], ["O", 0.6747, 0.1347, 0.1767], ["O", 0.922, 0.5636, 0.434], ["N", 0.3189, 0.2267, 0.7985], ["Al", 0.066, 0.5938, 0.4901], ["O", 0.3461, 0.6096, 0.4512], ["O", 0.488, 0.5961, 0.9151], ["Al", 0.2414, 0.1254, 0.8987], ["Al", 0.009, 0.1601, 0.5067], ["O", 0.0986, 0.0375, 0.4733], ["N", 0.0637, 0.6765, 0.7974], ["N", 0.6727, 0.9492, 0.5803], ["O", 0.5409, 0.262, 0.4269], ["Al", 0.8374, 0.2924, 0.2106], ["Al", 0.2978, 0.4238, 0.0934], ["O", 0.7236, 0.2016, 0.5904], ["O", 0.8813, 0.0846, 0.4553], ["N", 0.5705, 0.226, 0.945], ["O", 0.9365, 0.455, 0.9879], ["Al", 0.0465, 0.7193, 0.9555], ["O", 0.5705, 0.9063, 0.2489], ["Al", 0.4518, 0.2084, 0.0632], ["N", 0.073, 0.6037, 0.0738], ["N", 0.4403, 0.829, 0.0311], ["O", 0.3073, 0.8886, 0.4327], ["Al", 0.3485, 0.2099, 0.6344], ["O", 0.0808, 0.1223, 0.9037], ["Al", 0.6779, 0.5511, 0.6209], ["O", 0.7335, 0.6775, 0.5498], ["O", 0.676, 0.7125, 0.9859], ["Al", 0.4706, 0.9618, 0.9312], ["O", 0.5965, 0.3571, 0.2472], ["N", 0.8571, 0.3001, 0.8171], ["Al", 0.5037, 0.4629, 0.1834], ["Al", 0.481, 0.7393, 0.7102], ["Y", 0.9541, 0.4918, 0.7464], ["O", 0.5181, 0.3879, 0.7936], ["N", 0.1505, 0.7147, 0.5501], ["O", 0.3041, 0.9592, 0.1593], ["Al", 0.2235, 0.3584, 0.7553], ["Al", 0.0698, 0.2778, 0.2448], ["O", 0.9205, 0.8128, 0.0072], ["N", 0.3235, 0.7271, 0.7778], ["Al", 0.8378, 0.693, 0.4354], ["Al", 0.2845, 0.8808, 0.0195], ["O", 0.3554, 0.4972, 0.2187], ["Y", 0.5061, 0.9263, 0.4546], ["N", 0.519, 0.5948, 0.6333], ["Al", 0.2783, 0.5208, 0.3446], ["Al", 0.4591, 0.9353, 0.1533], ["O", 0.4998, 0.0481, 0.0563], ["Al", 0.9506, 0.5234, 0.127], ["Al", 0.4927, 0.619, 0.4807], ["Al", 0.6934, 0.1603, 0.02], ["N", 0.2954, 0.5015, 0.7376], ["O", 0.2073, 0.2883, 0.6128], ["O", 0.229, 0.6926, 0.2872], ["N", 0.8393, 0.9378, 0.2059], ["Al", 0.8737, 0.7823, 0.1674], ["O", 0.8782, 0.3954, 0.5872], ["O", 0.976, 0.1839, 0.6598], ["Al", 0.8401, 0.2682, 0.6644], ["Al", 0.0084, 0.2343, 0.8174], ["O", 0.7556, 0.5515, 0.7519], ["Al", 0.1576, 0.3745, 0.4918], ["Al", 0.562, 0.9964, 0.6917], ["O", 0.0931, 0.4946, 0.6061], ["N", 0.9059, 0.8194, 0.5043], ["O", 0.6502, 0.4123, 0.5531], ["Al", 0.7737, 0.8272, 0.6049], ["N", 0.3122, 0.9746, 0.8881], ["Al", 0.8109, 0.3765, 0.9456], ["N", 0.5094, 0.1489, 0.673], ["O", 0.6197, 0.7444, 0.7806], ["N", 0.4451, 0.3747, 0.0612], ["O", 0.5277, 0.7485, 0.4074], ["O", 0.1573, 0.8056, 0.0411], ["O", 0.5907, 0.9731, 0.8421], ["N", 0.093, 0.3714, 0.8405], ["O", 0.788, 0.0488, 0.972], ["Al", 0.4847, 0.23, 0.8094], ["Al", 0.5203, 0.6973, 0.0304], ["Al", 0.9105, 0.3996, 0.4344], ["O", 0.7838, 0.3406, 0.3568], ["Al", 0.1968, 0.6324, 0.6951], ["N", 0.5705, 0.6117, 0.1601], ["N", 0.4234, 0.171, 0.2457], ["O", 0.9469, 0.1845, 0.1947], ["O", 0.8517, 0.8486, 0.7366], ["O", 0.0092, 0.7795, 0.245], ["N", 0.4469, 0.8893, 0.6517], ["O", 0.259, 0.5139, 0.9751], ["O", 0.6487, 0.0716, 0.3779], ["Al", 0.7071, 0.5883, 0.0772], ["Al", 0.5544, 0.3924, 0.9458], ["O", 0.2002, 0.9477, 0.6594], ["Y", 0.9462, 0.0411, 0.0645], ["Al", 0.5779, 0.2693, 0.5839], ["Al", 0.6399, 0.3958, 0.3953], ["Al", 0.2574, 0.7424, 0.4319], ["Al", 0.3777, 0.238, 0.3895], ["Al", 0.615, 0.6798, 0.2999]]}, "structure_after_r2scan": {"lattice_angstrom": [[11.694, 0.002, -0.055], [0.002, 11.201, -0.033], [-0.055, -0.033, 11.521]], "sites_fractional": [["O", 0.8419, 0.6296, 0.1369], ["O", 0.1351, 0.5055, 0.3916], ["O", 0.3023, 0.1741, 0.0414], ["O", 0.5472, 0.5137, 0.3687], ["Al", 0.4355, 0.4656, 0.6793], ["O", 0.3387, 0.1217, 0.4999], ["O", 0.9494, 0.406, 0.2181], ["Y", 0.967, 0.9351, 0.3611], ["O", 0.4323, 0.3397, 0.5885], ["Al", 0.3153, 0.8915, 0.7452], ["Y", 0.0327, 0.844, 0.6584], ["Al", 0.3394, 0.5894, 0.8652], ["Al", 0.1342, 0.7167, 0.1693], ["Al", 0.2349, 0.0007, 0.5169], ["Al", 0.1093, 0.4547, 0.9828], ["Al", 0.6564, 0.6064, 0.8585], ["N", 0.6894, 0.4808, 0.969], ["O", 0.1604, 0.1536, 0.2468], ["Al", 0.7389, 0.0699, 0.5056], ["Al", 0.7027, 0.9867, 0.2416], ["O", 0.1576, 0.3711, 0.1177], ["O", 0.7493, 0.7233, 0.3154], ["O", 0.7865, 0.2803, 0.0669], ["N", 0.0332, 0.2937, 0.4203], ["Al", 0.5777, 0.1879, 0.2844], ["Al", 0.2842, 0.1129, 0.1843], ["O", 0.2893, 0.3604, 0.3995], ["Y", 0.7527, 0.8705, 0.8844], ["O", 0.6705, 0.1257, 0.1744], ["O", 0.922, 0.5626, 0.4363], ["N", 0.3216, 0.2294, 0.7993], ["Al", 0.0638, 0.5953, 0.4912], ["O", 0.34, 0.6116, 0.4545], ["O", 0.4891, 0.5892, 0.9165], ["Al", 0.2446, 0.1294, 0.901], ["Al", 0.0057, 0.1578, 0.5091], ["O", 0.095, 0.0333, 0.4755], ["N", 0.0673, 0.6811, 0.7928], ["N", 0.6717, 0.9483, 0.5852], ["O", 0.5448, 0.2532, 0.429], ["Al", 0.8382, 0.2948, 0.2128], ["Al", 0.3018, 0.4269, 0.0959], ["O", 0.7225, 0.1995, 0.5926], ["O", 0.8781, 0.0848, 0.4561], ["N", 0.5688, 0.2293, 0.948], ["O", 0.9367, 0.457, 0.9818], ["Al", 0.0515, 0.7233, 0.9495], ["O", 0.5781, 0.8852, 0.2345], ["Al", 0.4534, 0.2117, 0.0666], ["N", 0.0738, 0.6057, 0.068], ["N", 0.4385, 0.8268, 0.0282], ["O", 0.3062, 0.8902, 0.4352], ["Al", 0.351, 0.2089, 0.637], ["O", 0.0849, 0.1207, 0.9061], ["Al", 0.6745, 0.5529, 0.6239], ["O", 0.7352, 0.6758, 0.5529], ["O", 0.676, 0.7163, 0.9877], ["Al", 0.4713, 0.9623, 0.9322], ["O", 0.6032, 0.3447, 0.2441], ["N", 0.86, 0.2929, 0.8212], ["Al", 0.5053, 0.4693, 0.2071], ["Al", 0.4817, 0.7379, 0.7087], ["Y", 0.9559, 0.4939, 0.7486], ["O", 0.5167, 0.3927, 0.7948], ["N", 0.1478, 0.7198, 0.5496], ["O", 0.3061, 0.9564, 0.1586], ["Al", 0.2225, 0.358, 0.7542], ["Al", 0.0665, 0.2775, 0.2475], ["O", 0.9278, 0.8189, 0.9978], ["N", 0.3274, 0.7291, 0.7773], ["Al", 0.8319, 0.69, 0.4351], ["Al", 0.2874, 0.8807, 0.0156], ["O", 0.3531, 0.5025, 0.2223], ["Y", 0.4976, 0.9303, 0.4666], ["N", 0.5171, 0.5952, 0.6261], ["Al", 0.2741, 0.521, 0.3452], ["Al", 0.4577, 0.933, 0.1526], ["O", 0.4986, 0.0483, 0.0591], ["Al", 0.9526, 0.525, 0.1207], ["Al", 0.4869, 0.6119, 0.471], ["Al", 0.6908, 0.1599, 0.0214], ["N", 0.295, 0.5022, 0.7347], ["O", 0.2093, 0.2851, 0.612], ["O", 0.2262, 0.6938, 0.2867], ["N", 0.8398, 0.9338, 0.1993], ["Al", 0.8873, 0.786, 0.15], ["O", 0.8786, 0.3913, 0.5929], ["O", 0.9754, 0.1767, 0.6622], ["Al", 0.8397, 0.2621, 0.6689], ["Al", 0.01, 0.2311, 0.818], ["O", 0.7536, 0.548, 0.7543], ["Al", 0.1571, 0.3728, 0.4921], ["Al", 0.5656, 0.9972, 0.6965], ["O", 0.0912, 0.4938, 0.6067], ["N", 0.9038, 0.82, 0.5014], ["O", 0.652, 0.414, 0.5496], ["Al", 0.7764, 0.8277, 0.6039], ["N", 0.3161, 0.9778, 0.8878], ["Al", 0.8112, 0.3755, 0.9462], ["N", 0.5108, 0.1507, 0.6764], ["O", 0.6177, 0.7407, 0.7813], ["N", 0.449, 0.3798, 0.0721], ["O", 0.5235, 0.7492, 0.4081], ["O", 0.1603, 0.8089, 0.0362], ["O", 0.5907, 0.9731, 0.8463], ["N", 0.0946, 0.3708, 0.84], ["O", 0.7864, 0.0488, 0.9708], ["Al", 0.4852, 0.233, 0.8124], ["Al", 0.5216, 0.6954, 0.0289], ["Al", 0.9088, 0.3982, 0.4427], ["O", 0.7867, 0.3462, 0.3573], ["Al", 0.1974, 0.6359, 0.6941], ["N", 0.5715, 0.6188, 0.1627], ["N", 0.4224, 0.1642, 0.2522], ["O", 0.9436, 0.1808, 0.2023], ["O", 0.8543, 0.8502, 0.7348], ["O", 0.0154, 0.7858, 0.2353], ["N", 0.4486, 0.8919, 0.6537], ["O", 0.2617, 0.5151, 0.9742], ["O", 0.6497, 0.0588, 0.3745], ["Al", 0.7071, 0.5921, 0.0844], ["Al", 0.5503, 0.402, 0.9522], ["O", 0.2043, 0.9546, 0.6607], ["Y", 0.9442, 0.0472, 0.0618], ["Al", 0.5791, 0.2696, 0.5859], ["Al", 0.6392, 0.3895, 0.3936], ["Al", 0.2528, 0.7435, 0.4321], ["Al", 0.3834, 0.2384, 0.3957], ["Al", 0.606, 0.7262, 0.2827]]}, "run_times": ["r²SCAN and HSE06 on the channel's crystal in our DFT code (4 atoms): 11 s on 16 vCPUs (Intel Xeon).", "melt and quench of the insulator on the channel with PET-MAD, 10 runs (314 atoms): 881 to 1,999 s each on 16 vCPUs (AMD EPYC, Intel Xeon).", "r²SCAN relaxation of the stack in our DFT code, 10 runs (404 atoms): 421 to 1,087 s each on 16 vCPUs (Intel Xeon).", "melt, quench and vibrations of the glass with PET-MAD, on its energy's gradient, 6 runs (129 atoms): 4,105 to 6,930 s each on 4 vCPUs (AMD EPYC).", "r²SCAN relaxation of the glass in our DFT code, 6 runs (129 atoms): 96 to 263 s each on 16 vCPUs (AMD EPYC, Intel Xeon).", "levels of the glass in our DFT code, once with HSE06 and twice with dielectric-dependent PBE0, 6 runs (129 atoms): 146 to 419 s each on 16 vCPUs (AMD EPYC, Intel Xeon)."]}